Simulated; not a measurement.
{"formula": "In8Ga3Sn4", "space_group": "P-4m2", "property": "Mössbauer parameters", "of": {"nucleus": "119Sn"}, "method": {"name": "r²SCAN", "program": "dft", "known_error": "In our tests its isomer shifts missed 27 measured ones by 0.12 mm/s on average, and its splittings were typically a quarter off, and too large for tin(II)."}, "notes": ["The parameters are for atoms at rest. Velocities are for the γ ray of 23.87 keV. The splitting has the sign of eQVzz, for the excited level's tabulated quadrupole moment Q of −132 mb (Stone, IAEA, INDC(NDS)-0833, 2021). A site's number counts its element's sites in the structure's order.", "The isomer shift is against CaSnO₃ or SnO₂, from the density at the nucleus by a straight line that is fitted to the measured shifts of 27 sites. How well it ranks similar crystals hasn't been tested.", "Spin–orbit coupling is left out, which can move the gradients at and beside In and Sn. In our tests it moved some heavy elements' by next to nothing, and Bi's in Bi₂Se₃ by over half.", "The remaining notes are on the crystal's structure and ground state.", "r²SCAN puts grey tin, the reference for Sn, about 0.1 eV per atom too far below white tin, the metal (against the real difference in Mehl et al., arXiv:2010.07168). So a metal's formation energy can be about 0.1 eV too high for each Sn atom, as our fit to measured intermetallics also finds, with a wide scatter. That changes its energy above the hull only where elemental Sn is a competing phase."], "caution": "The crystal's structure or ground state is in some doubt; see the notes after the results.", "values": {"sites": {"Sn1": {"isomer_shift_mm_per_s": 2.74, "quadrupole_splitting_mm_per_s": 0.06}, "Sn2": {"isomer_shift_mm_per_s": 2.73, "quadrupole_splitting_mm_per_s": -0.07, "Vzz_1e21_V_per_m2": 0.82, "asymmetry": 0.08, "Vzz_axis": "at right angles to c"}}, "mean_isomer_shift_mm_per_s": 2.74}, "structure": {"cell": {"a": 4.675, "c": 17.518}, "sites": [["In", "2e", 0, 0, 0.2639], ["In", "2f", 0.5, 0.5, 0.2514], ["In", "2g", 0, 0.5, 0.121], ["In", "2g", 0, 0.5, 0.6034], ["Ga", "1a", 0, 0, 0], ["Ga", "1b", 0.5, 0.5, 0], ["Ga", "1c", 0.5, 0.5, 0.5], ["Sn", "2g", 0, 0.5, 0.3965], ["Sn", "2g", 0, 0.5, 0.893]], "relaxed_in": "r²SCAN", "starting_structure": "a calculated one from the Alexandria database"}, "ground_state": {"method": "r²SCAN", "program": "dft", "energy_above_hull_meV_per_atom": 98, "magnetic_order": "none"}, "notes_on_the_results": {"notes": ["At Sn1, a coarser mesh of k-points changes the quadrupole splitting by 0.03 mm/s.", "So its gradient, in 10²¹ V/m², isn't given as a value: Vzz = −0.70 at right angles to c and η = 0.68.", "At Sn2, a coarser mesh of k-points changes the quadrupole splitting by 0.01 mm/s.", "By Löwdin's projections, Sn1's valence shell holds 1.52 s and 2.27 p electrons, of which the p orbital along the axis of Vzz holds 0.75 electrons, and the two across it 0.76 each on average; Sn2's valence shell holds 1.51 s and 2.28 p electrons, of which the p orbital along the axis of Vzz holds 0.75 electrons, and the two across it 0.76 each on average. These counts move charge from anions to cations, so they compare only between sites with like neighbours, and to about 0.03 electron. In our tests an imbalance of under 0.2 electron followed the gradient poorly. In a few test crystals an s electron was worth about +3.6 mm/s of shift, and a p electron −0.4.", "The remaining notes are on the crystal's structure and ground state.", "Started from a learned potential's guess instead, DFT relaxes the crystal into another form, with space group P-4m2 and 25.88 Å³ per atom, which is 4 meV per atom lower."]}, "run_times": {"this_property": ["r²SCAN single point with electric field gradients (15 atoms, 484 k-points): 26 s on 16 vCPUs (AMD EPYC).", "r²SCAN single point with electric field gradients (15 atoms, 256 k-points): 61 s on 4 vCPUs (AMD EPYC).", "r²SCAN single point (15 atoms, 256 k-points): 92 s on 4 vCPUs (AMD EPYC).", "Together these used 17 vCPU-minutes."]}}